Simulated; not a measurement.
{"material": "amorphous Dy₀.₇Hf₀.₃O₁.₂N₀.₃ on GaN", "family": "amorphous insulators on GaN and silicon carbide", "design": {"channel": "GaN", "host": "Dy", "guest": "Hf", "share": 0.3, "nitrogen": 0.2}, "what": "band alignment of amorphous Dy₀.₇Hf₀.₃O₁.₂N₀.₃ on GaN(0001)", "method": "The line-up is the mean of 10 stacks in r²SCAN, and the insulator's edges are the median of 6 vibrating cells in dielectric-dependent PBE0. All were quenched with the learned potential PET-MAD. The channel's edges are HSE06's, with spin–orbit coupling. The code is our DFT code, but for the channel's lattice and spin–orbit shift and the permittivity, which are VASP's. The interfaces are abrupt, with no interlayer. A stack has a gap if r²SCAN gives it over 0.3 eV at its one k-point. The others are averaged in, and the barriers are unsound if they are the majority. The optical permittivity is from r²SCAN in VASP.", "check_against_measurements": {"summary": "Barriers for holes were compared with 18 photoemission values from three groups, mostly of simple oxides on GaN. A change of insulator within one group's values was 0.63 eV off, against 1.03 eV for predicting no change, but among the metal oxides alone it was hardly better than predicting no change. Barriers for electrons failed the same check (1.6 eV off, no better than no change), and oxynitrides, the interface's own dipole and the other properties are unchecked.", "properties": {"barrier for holes": {"bar": "missed, with an error in a change of 0.63 eV, where 0.5 was allowed and predicting no change gives 1.03", "least_change_taken_as_resolved": "0.65 eV"}}, "failed": {"barrier for electrons": "an error in a change of 1.63 eV, against a bar of 0.50 and 1.60 for predicting no change"}}, "known_limit": "Against 12 measured cases on GaN and SiC, ten of this method's conduction edges were within about 0.8 eV, as often high as low. MgO's was about 3 eV too low, and that of an oxide of Al and Ti 1.5 eV too high. So a change in the barrier for electrons between insulators was no better than predicting none. Where our DFT code holds a lanthanide's 4f shell in the core, it uses pslibrary's PAW files with an added f projector. That projector was set by agreement with VASP, so a repeat in VASP isn't wholly independent.", "caveats": ["The learned potential treated Dy as Y. DFT has Dy with its 4f shell in the core, so the edges leave out any 4f levels.", "By our own rule, a cell is partly crystallised if its cations' strongest Bragg peak is over half a perfect crystal's. Glassy ones have 0.15 to 0.4 of it, and some lie between.", "The hybrid's gaps of these glasses can miss those of real films by about 2 eV either way. Silica's is 9.9 eV against a measured 8.9 (Afanas'ev and Stesmans, 2000), and MgO's barriers on GaN are 2.3 eV for holes and 0.1 for electrons, against a measured 1.2 and 2.8 (Supardan and colleagues, 2019)."], "percent_of_stacks_with_a_gap": 100.0, "channel_gap_ev": 3.154, "values": {"electron_barrier_ev": 1.191, "hole_barrier_ev": -0.108, "insulator_gap_ev": 4.236, "density_g_cm3": 8.447, "optical_permittivity": 4.355}, "standard_errors_of_sampling": {"electron_barrier_ev": 0.136, "hole_barrier_ev": 0.136, "insulator_gap_ev": 0.073, "density_g_cm3": 0.049, "optical_permittivity": 0.033}, "partly_crystallised_but_counted_with_the_rest": {"stacks": "0 of 10", "cells_of_the_glass": "0 of 6"}, "definitions": "The barrier for holes is the channel's valence edge less the insulator's, and that for electrons is the insulator's conduction edge less the channel's. By our own rule, the glass's valence edge passes over one filled level for every 20 anions, which in oxides usually puts it 0.2 to 0.7 eV under the highest, and with nitrogen can put it further. Its conduction edge passes over up to as many empty levels that are spread over fewer than ten atoms.", "run_times": ["r²SCAN and HSE06 on the channel's crystal in our DFT code (4 atoms): 11 s on 16 vCPUs (Intel Xeon).", "melt, quench and vibrations of the glass with PET-MAD, 6 runs (100 atoms): 1,062 to 2,662 s each on 4 vCPUs (AMD EPYC, Intel Xeon).", "r²SCAN relaxation of the glass in our DFT code, 6 runs (100 atoms): 320 to 620 s each on 16 vCPUs (Intel Xeon).", "levels of the glass in our DFT code, once with HSE06 and twice with dielectric-dependent PBE0, 6 runs (100 atoms): 466 to 800 s each on 16 vCPUs (Intel Xeon).", "melt and quench of the insulator on the channel with PET-MAD, 10 runs (284 atoms): 561 to 2,391 s each on 16 vCPUs (AMD EPYC, Intel Xeon).", "r²SCAN relaxation of the stack in our DFT code, 10 runs (374 atoms): 471 to 1,195 s each on 16 vCPUs (Intel Xeon)."]}